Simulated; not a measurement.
{"formula": "CdGaAsS", "space_group": "R3m", "property": "pair of antisites", "of": {"defect": "Cd and Ga on each other's sites", "charge": 0}, "method": {"name": "r²SCAN supercell, relaxed in a fixed cell", "program": "dft", "known_error": "It wasn't checked against measurement; in our tests larger cells changed it by up to 0.52 eV, and may change it by more where the two atoms aren't neighbours or leave their sites."}, "notes": ["Two nearby atoms of unlike elements, from among As, Cd and Ga, were exchanged in a supercell of 64 atoms that repeats every 11.5 Å, and all atoms were relaxed in the fixed cell.", "Only the neutral defect was calculated, though in a crystal with a gap a charged one may cost less."], "values": {"energy_to_exchange_two_nearby_atoms_eV": 0.76}, "structure": {"cell": {"a": 4.05, "c": 20.212}, "sites": [["Cd", "3a", 0, 0, 0], ["Ga", "3a", 0, 0, 0.4996], ["As", "3a", 0, 0, 0.8709], ["S", "3a", 0, 0, 0.3844]], "relaxed_in": "r²SCAN", "starting_structure": "a calculated one, made by putting other elements into a structure from the Materials Project or the Crystallography Open Database and relaxing it with the learned potential PET-OMat"}, "ground_state": {"method": "r²SCAN", "program": "dft", "energy_above_hull_meV_per_atom": 12, "magnetic_order": "none"}, "notes_on_the_results": {"notes": ["The cheapest pair is Cd–Ga (4.09 Å), whose exchange takes 0.76 eV.", "The mean distance to the atoms that were nearest to each site goes from 2.57 to 2.37 Å with Ga on Cd's site (1 As and 3 S, which end at 2.28 to 2.49 Å) and from 2.43 to 2.59 Å with Cd on Ga's site (3 As and 1 S).", "The crystal's gap in r²SCAN is 1.00 eV, and the swap leaves no level deep in it, and no free electrons or holes.", "A learned potential (PET-OMat) gave DFT its first guesses, and found no other low minimum by pushing the atoms around this pair, leaving aside any in which it goes back. Also relaxed: Cd–Ga (4.11 Å), 0.07 eV higher. Further pairs were relaxed only with that potential, which puts As–Ga (2.46 Å) and As–Cd (2.61 Å) higher, though it can misrank them.", "The remaining notes are on the crystal's structure and ground state.", "At its size, the gap in r²SCAN is typically 20 to 40% too narrow, by our tests, and can be under half the real one."]}, "run_times": {"this_property": ["The learned potential PET-OMat, relaxations of a supercell with an antisite pair (64 atoms, 4 defect positions): 33 s on 16 vCPUs (AMD EPYC).", "r²SCAN relaxation in a fixed cell, 3 runs (64 atoms, 2×2×2 k-mesh): from 34 s to 41 s (both of those: 5 steps) on 16 vCPUs (AMD EPYC), summing to 1.9 min.", "r²SCAN single point, 6 runs (64 atoms): from 48 s (2×2×2 k-mesh, spin-polarised) to 89 s (32 k-points) on 16 vCPUs (AMD EPYC), summing to 6.4 min.", "r²SCAN single point (4 atoms, 128 k-points): 4 s on 4 vCPUs (AMD EPYC).", "Together these used 2.4 vCPU-hours.", "Its runs, timed or not, include those on the perfect crystal."]}}